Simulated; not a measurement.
{"molecule": "ClNO", "what": "The cross section and rate for the ionisation of nitrosyl chloride by electrons, with its polarisability, in the gas", "formula": "ClNO", "about": "Each species is calculated as one molecule in vacuum, in its lowest form found. Molecules are chosen to fill series, and some have never been made.", "series": ["The ions of the nitrosyl compounds XNO, in the gas", "The ions of MOCl, in the gas", "The ions of N(O)X, in the gas", "The ions of NOₙCl, in the gas"], "method": {"structure": "The lowest form found of the neutral, a singlet, from starts that the learned potential OrbMol-v2 proposed. It was relaxed in ωB97X-D3(BJ), in PySCF.", "cross_section": "The binary-encounter-Bethe (BEB) model of Kim and Rudd (Phys. Rev. A 50, 3954), a formula with no fitted constant, on the binding and kinetic energies of Hartree–Fock orbitals from PySCF 2.15.1. Those are in def2-TZVP. The level with the largest share (96%) of the orbital that ωB97X-D3(BJ)'s ion lacks is moved to ωB97M-V's vertical ionisation energy, as is any that lies above that, and the others keep Hartree–Fock's energies, which are often too deep. The rates depend strongly on those levels, so they're rougher than the peak. It's the total over all the ions that a collision gives, but leaves out excitation followed by autoionisation. Orbitals of like energies are listed together. Atoms beyond Ne have that basis uncontracted, and SBKJC core potentials, after Huo and Kim (Chem. Phys. Lett. 319, 576). Ionisation from those cores is left out.", "on_G₀W₀'s_levels": "The same sum, on ωB97X-D3(BJ)'s orbitals in that basis, with their binding energies from PySCF's G₀W₀ (density-fitted, by analytic continuation), and with no level moved. Each estimates a band of the photoelectron spectrum, without spin–orbit coupling, though beyond about 20 eV a real band often breaks up into satellites. Levels that DFT puts deeper than 40 eV only keep DFT's energies, and are marked so. A level's make-up is Löwdin's, in the free atoms' orbitals.", "dipole_and_polarisability": "ωB97M-V without its VV10 term, in PySCF, with all electrons in x2c-TZVPPall and diffuse functions. The polarisability is the electronic part alone, from the dipole in small static fields."}, "checks_against_measurements": ["On 13 measured peak cross sections of main-group molecules (etchants, CO2 and halides of Si, Ga, Ge and Sn), BEB on Hartree–Fock's levels is off by a mean of 1.54 Å² (20.6%), and it misses the limits that were set beforehand (20% in values, 50% in their differences, and 85% of those with the right sign). Its mean signed error is -9.8%, and its largest is 3.71 Å². Its differences between related molecules are 38% off, and 10 of the 11 that are clearly not zero have the right sign. On those 13, BEB on G₀W₀'s levels is off by 22.7%, and misses the limits too. On 7 more (alcohols, oxides of nitrogen and C2H2), which are too few to judge, the two are off by 12.5% and 20.6%, or 16.1% and 19.5% with a rough value for SiMe4.", "The rates, and the cross sections away from the peak, aren't checked.", "On 240 measured photoelectron bands up to 20 eV, of 50 small closed-shell molecules with no metal (matched in order), G₀W₀ is off by a mean of 0.24 eV (1.6%) and at most 1.0 eV, which passes the limit of 3% that was set beforehand. On 58 measured first bands of closed shells, many with heavy atoms, G₀W₀ is off by a mean of 0.15 eV (1.3%) and at most 0.5 eV, which passes the limit of 3% that was set beforehand. Radicals' aren't checked.", "On 16 measured polarisabilities (of hydrides, halides, three metallocenes and OsO4), ωB97M-V is off by a mean of 0.31 Å³ (3.6%), which passes the limit of 6% that was set beforehand, as do its trends. It had no case like this one, so this counts as unchecked."], "vertical_ionisation_energy_eV": {"ωB97M-V": 11.26, "PBE0-D3(BJ)": 11.32, "r²SCAN-D4": 11.31, "B2GP-PLYP-D3(BJ)": 11.32, "CCSD(T)": 11.3}, "Hartree–Fock_orbitals_[binding_eV,kinetic_eV,electrons]": [[11.8, 46.5, 2, "moved to the ionisation energy"], [12.5, 25.2, 4], [19.7, 52.7, 2], [20.9, 56.8, 4], [26.1, 65.9, 2], [30.3, 28.0, 2], [45.8, 77.0, 2], [431.1, 602.5, 2], [564.5, 794.5, 2]], "BEB_cross_section_Å²": {"12 eV": 0.0573, "15 eV": 0.731, "20 eV": 1.84, "30 eV": 3.64, "50 eV": 5.34, "70 eV": 5.82, "100 eV": 5.81, "200 eV": 4.77, "500 eV": 2.88, "1000 eV": 1.77}, "its_peak": {"eV": 82, "Å²": 5.88}, "BEB_rate_coefficient_for_Maxwellian_electrons_m³_per_s": {"kT = 2 eV": {"value": 9.1e-17, "with_the_methods'_highest_and_lowest_ionisation_energies": [8.9e-17, 9.1e-17]}, "kT = 3 eV": {"value": 8.9e-16, "with_the_methods'_highest_and_lowest_ionisation_energies": [8.9e-16, 8.9e-16]}, "kT = 5 eV": {"value": 6.5e-15, "with_the_methods'_highest_and_lowest_ionisation_energies": [6.5e-15, 6.5e-15]}, "kT = 10 eV": {"value": 3.7e-14, "with_the_methods'_highest_and_lowest_ionisation_energies": [3.6e-14, 3.7e-14]}}, "on_G₀W₀'s_levels": {"G₀W₀_levels_[binding_eV,kinetic_eV,electrons,make-up]": [[11.3, 49.5, 2, "47% Cl 3p, 28% O 2p"], [11.9, 26.0, 4, "95% Cl 3p"], [18.3, 60.2, 2, "33% O 2p, 32% N 2p"], [18.8, 53.9, 4, "52% O 2p, 34% N 2p"], [22.6, 69.0, 2, "29% O 2p, 26% O 2s"], [26.0, 26.4, 2, "67% Cl 3s"], [39.2, 78.1, 2, "46% O 2s, 26% N 2s"], [398.6, 601.6, 2, "100% N 1s", "DFT's"], [527.5, 793.7, 2, "100% O 1s", "DFT's"]], "BEB_cross_section_Å²": {"12 eV": 0.0785, "15 eV": 0.906, "20 eV": 2.14, "30 eV": 4.19, "50 eV": 6.02, "70 eV": 6.5, "100 eV": 6.44, "200 eV": 5.25, "500 eV": 3.15, "1000 eV": 1.93}, "its_peak": {"eV": 80, "Å²": 6.54}, "BEB_rate_coefficient_for_Maxwellian_electrons_m³_per_s": {"kT = 2 eV": 1.2e-16, "kT = 3 eV": 1.1e-15, "kT = 5 eV": 7.7e-15, "kT = 10 eV": 4.2e-14}, "agreement": "Its first level, at 11.30 eV, is within 1% of ωB97M-V's vertical ionisation energy without its spin–orbit shift. Its peak is 11% above that on Hartree–Fock's levels, and its rate at kT = 3 eV is 22% above theirs."}, "in_ωB97M-V": {"dipole_moment_D": 1.74, "mean_polarisability_Å³": 4.97}, "atoms_in_ωB97X-D3(BJ)_Å": "N 0.000 0.000 0.000; O 0.638 0.185 -0.915; Cl 0.821 -1.201 1.265", "run_times": ["ωB97X-D3(BJ) relaxations of a neutral species, with its vibrations, and its single points in four functionals and with spin–orbit coupling, and its ions at that structure, its Hartree–Fock orbitals and its dipole in small fields, in PySCF (3 atoms): 108 s on 4 vCPUs (AMD EPYC).", "ωB97X-D3(BJ) single points of a neutral and its cation, with the neutral's Hartree–Fock orbitals and G0W0 levels, in PySCF (3 atoms): 18 s on 4 vCPUs (AMD EPYC)."]}